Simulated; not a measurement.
{"formula": "CeZn2Ga2", "space_group": "I4/mmm", "property": "magnetic ground state among collinear orders", "method": {"name": "r²SCAN", "program": "dft", "known_error": "On compounds of Ce, Yb and the actinides in our tests, it told rightly whether a magnet has a net moment or is an antiferromagnet in 29 of 41, and gave moments to 30 of 43 that have no magnetic order. Its competing phases and elements may have used any of our builds. Put on one zero, their energies agreed within 0.13 meV per atom in nine of ten, but about one magnetic run in fifty ended in another state."}, "notes": ["The moments are spins alone, and a site's is that within a sphere whose radius is about 0.4 of its atom's shortest bond.", "r²SCAN leaves the 4f electron of trivalent Ce at the Fermi level, which can make an insulator a metal. A partly filled 4f shell has several states in r²SCAN, and a calculation can end in one that is up to 0.1 eV per atom above the lowest.", "r²SCAN can give a metal moments that are too large, or that the real one lacks, and can choose the wrong order.", "The moment on Ce is the spin alone, without the orbital moment, which opposes the spin and is usually larger."], "caution": "Some of these results are doubtful; see the notes after them.", "structure": {"cell": {"a": 4.27, "c": 10.423}, "sites": [["Ce", "2a", 0, 0, 0], ["Zn", "4e", 0, 0, 0.3841], ["Ga", "4d", 0, 0.5, 0.25]], "relaxed_in": "r²SCAN", "starting_structure": "a calculated one from the Open Quantum Materials Database"}, "values": {"magnetic_order": "antiferromagnetic", "kind_of_order_is_decided_in_this_method": true, "net_moment_μB_per_formula_unit": 0.0, "site_moments_μB": {"Ce": [0.97, -0.97]}, "list_of_orders": [{"order": "the ground state's order (spins opposed in all of the Ce–Ce pairs at 4.26 Å and 1/3 at 6.04 Å)", "energy_meV_per_magnetic_atom": -8.3}, {"order": "spins opposed in half of the Ce–Ce pairs at 4.26 Å and 2/3 at 6.04 Å", "energy_meV_per_magnetic_atom": -5.7}, {"order": "spins opposed in half of the Ce–Ce pairs at 4.26 Å and 1/3 at 6.04 Å", "energy_meV_per_magnetic_atom": -3.9}, {"order": "parallel spins", "energy_meV_per_magnetic_atom": 0}]}, "ground_state": {"method": "r²SCAN", "program": "dft", "energy_above_hull_meV_per_atom": 43}, "notes_on_the_results": {"notes": ["By their coarse meshes of k-points, the list's energies can be several meV off.", "The crystal lies 43 meV per atom above another structure of this formula, one built by analogy with a form of SmZn₂Ga₂, in space group I4/mmm too but with its atoms arranged differently.", "Spins are opposed in all of the Ce–Ce pairs at 4.27 Å and in half at 6.02 Å. The spins form alternating (110) layers, 3.0 Å apart.", "This is the lowest state found from six collinear starts. The list's distances and energies, per Ce, are from rougher runs with fewer k-points, on the structure relaxed from parallel spins. With the two compared states relaxed and with the full k-points, this state lies 8.9 meV per Ce below parallel spins. The list leaves out further states, from +128 up."]}}